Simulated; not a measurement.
{"formula": "Bi2B8O15", "space_group": "P2_1", "property": "Bader charges", "method": {"name": "r²SCAN, with Bader's analysis of the density", "program": "our DFT code", "known_error": "In our tests on over 100 crystals, our DFT code's and VASP's mean charges of an element differed by 0.01 e in the median, and by about 0.3 e at most, in perchlorates, where our DFT code's match a calculation with all the electrons."}, "notes": ["Sites are numbered by element in the order of the structure's list, and are given only where an element's atoms differ by 0.05 e or more.", "A Bader charge is not an oxidation state: in a salt it's usually smaller, and in an alloy it also counts how the atoms share the space.", "Our own script averages the atoms' charges, and gives any maximum of the density on a bond between two like atoms of a non-metal or metalloid to those atoms.", "The values leave out spin–orbit coupling.", "The remaining notes are on the crystal's structure and ground state.", "With spin–orbit coupling a gap in r²SCAN is usually too narrow, so it needn't be nearer the real one than the gap without."], "caution": "The crystal's structure or ground state is in some doubt; see the notes after the results.", "structure": {"cell": {"a": 4.324, "b": 22.235, "c": 6.489, "beta": 105.02}, "sites": [["Bi", "2a", 0.112, 0, 0.3948], ["Bi", "2a", 0.3243, 0.1366, 0.165], ["B", "2a", 0.0442, 0.3204, 0.2809], ["B", "2a", 0.0658, 0.2944, 0.9301], ["B", "2a", 0.072, 0.1385, 0.5827], ["B", "2a", 0.1153, 0.2513, 0.588], ["B", "2a", 0.1876, 0.8861, 0.0107], ["B", "2a", 0.216, 0.4979, 0.2349], ["B", "2a", 0.349, 0.6354, 0.2017], ["B", "2a", 0.3632, 0.9958, 0.9821], ["O", "2a", 0.0867, 0.3063, 0.4884], ["O", "2a", 0.0995, 0.096, 0.4169], ["O", "2a", 0.1048, 0.1987, 0.4852], ["O", "2a", 0.1109, 0.0021, 0.7825], ["O", "2a", 0.1124, 0.8441, 0.1482], ["O", "2a", 0.1177, 0.8723, 0.7951], ["O", "2a", 0.1543, 0.2522, 0.8064], ["O", "2a", 0.1601, 0.2838, 0.1468], ["O", "2a", 0.1728, 0.641, 0.9963], ["O", "2a", 0.2435, 0.6344, 0.3805], ["O", "2a", 0.3251, 0.1304, 0.7819], ["O", "2a", 0.3209, 0.4971, 0.0551], ["O", "2a", 0.3242, 0.9378, 0.0918], ["O", "2a", 0.3392, 0.0405, 0.1433], ["O", "2a", 0.3933, 0.4944, 0.4403]], "relaxed_in": "r²SCAN", "starting_structure": "a calculated one from the Materials Project"}, "values": {"mean_charges_e": {"Bi": 2.08, "B": 2.43, "O": -1.57}, "charges_of_unlike_sites_e": {"O1": -1.63, "O2": -1.4, "O3": -1.61, "O4": -1.6, "O5": -1.63, "O6": -1.63, "O7": -1.64, "O8": -1.63, "O9": -1.48, "O10": -1.64, "O11": -1.6, "O12": -1.64, "O13": -1.61, "O14": -1.4, "O15": -1.48}, "mean_basin_volumes_Å3": {"Bi": 20.6, "B": 1.5, "O": 15.8}}, "ground_state": {"method": "r²SCAN", "program": "our DFT code", "energy_above_hull_meV_per_atom": 10, "magnetic_order": "none"}, "notes_on_the_results": {"notes": ["The basins leave out 4% of the cell, where the density is under 0.001 electrons per bohr³.", "The remaining notes are on the crystal's structure and ground state.", "The ground state's band edges weren't searched for again with spin–orbit coupling, so its gap with that may be too wide.", "Without spin–orbit coupling, a wide gap in r²SCAN of an oxide of Bi is typically within about 10% of the measured edge of absorption."]}, "run_times": {"this_property": ["Our DFT code, r²SCAN single point with Bader charges (50 atoms, 70 k-points): 75 s on 16 vCPUs (AMD EPYC)."]}}